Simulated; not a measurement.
{"formula": "K4La3BiO8", "space_group": "R-3m", "property": "relaxed structure and formation energy", "method": {"name": "r²SCAN", "program": "dft", "known_error": "On oxides and halides in our tests, it missed measured formation enthalpies by 0.07 eV per atom and volumes by 1% on average. Its competing phases and elements may have used any of our builds. Put on one zero, their energies agreed within 0.13 meV per atom in nine of ten, but about one magnetic run in fifty ended in another state."}, "notes": ["A learned potential took the relaxation's first steps, and DFT finished it. No distortion of lower symmetry was looked for, except any that an order of spins or orbitals brings, so the crystal may be unstable against one.", "The values with spin–orbit coupling rest on a further run, with no atom moved. All the others leave it out. In our tests on four compounds of Pb, formation energies lay 0.12 eV per atom below measured enthalpies on average without the coupling, and 0.03 below with it.", "The hull is built from a list of measured and predicted phases of these elements, in the same method. Most of those were relaxed by a learned potential and then loosely by DFT, which in a few left the potential's cell as it was.", "Without spin–orbit coupling, which lowers free atoms of Tl, Pb, Bi and Po, the cohesive energy is too high.", "A label such as K1 counts that element's sites, in the structure's order.", "The formation energy is relative to bcc K, double hcp La, rhombohedral Bi and O₂ molecules.", "Our list of phases has no other structure of this formula, so none was compared.", "With spin–orbit coupling a gap in r²SCAN is usually too narrow, so it needn't be nearer the real one than the gap without."], "caution": "Some of these results are doubtful; see the notes after them.", "values": {"formation_energy_eV_per_atom": -2.505, "energy_above_hull_meV_per_atom": 28, "cohesive_energy_eV_per_atom": 5.02, "band_gap_eV": 3.62, "density_g_per_cm3": 5.17, "volume_Å3_per_atom": 18.26, "magnetic_order": "none", "formation_energy_with_spin_orbit_eV_per_atom": -2.476, "band_gap_with_spin_orbit_eV": 3.18, "dimensions_of_bonding": 3, "is_polar": false, "nearest_neighbours_Å": {"La–O": 2.44, "Bi–O": 2.45, "K–O": 2.84}, "neighbours": {"K1": "6 O at 2.84 Å [KO₆ octahedron, angles 81 to 99°]", "K2": "6 O (4 at 2.84 and 2 at 2.86 Å) [KO₆ octahedron, angles 80 to 100°]", "La": "6 O (2 at 2.44 and 4 at 2.46 Å) [LaO₆ octahedron, angles 83 to 97°]", "Bi": "6 O at 2.45 Å [BiO₆ octahedron, angles 83 to 97°]", "O1": "3 La at 2.44 Å and 3 K at 2.86 Å", "O2": "1 Bi at 2.45 Å, 2 La at 2.46 Å and 3 K at 2.84 Å"}, "shortest_distances_of_other_pairs_Å": {"K–K": 3.68, "La–La": 3.68, "La–Bi": 3.68, "K–La": 3.77, "K–Bi": 3.77}, "lowest_mixture_of_other_formulas": [{"formula": "K3BiO3", "space_group": "I-43m", "share_of_atoms": 0.438, "formation_energy_eV_per_atom": -1.521, "structure_is_from": "the Materials Project"}, {"formula": "La2O3", "space_group": "P-3m1", "share_of_atoms": 0.312, "formation_energy_eV_per_atom": -3.683, "structure_is_from": "the Materials Project"}, {"formula": "KLaO2", "space_group": "R-3m", "share_of_atoms": 0.25, "formation_energy_eV_per_atom": -2.865, "structure_is_from": "the Materials Project"}], "energy_above_that_mixture_meV_per_atom": 28}, "structure": {"cell": {"a": 7.361, "c": 18.676}, "sites": [["K", "3a", 0, 0, 0], ["K", "9e", 0.5, 0, 0], ["La", "9d", 0.5, 0, 0.5], ["Bi", "3b", 0, 0, 0.5], ["O", "6c", 0, 0, 0.2308], ["O", "18h", 0.1671, 0.8329, 0.1009]], "relaxed_in": "r²SCAN", "before_relaxation": {"source": "a calculated one from the Alexandria database", "space_group": "R-3m", "cell": {"a": 7.397, "c": 18.912}, "sites": [["K", "3a", 0, 0, 0], ["K", "9e", 0.5, 0, 0], ["La", "9d", 0.5, 0, 0.5], ["Bi", "3b", 0, 0, 0.5], ["O", "6c", 0, 0, 0.2298], ["O", "18h", 0.1664, 0.8336, 0.1014]]}}, "notes_on_the_results": {"notes": ["Through its 6 O, La shares edges with 4 La and 2 Bi. Through its 6 O, Bi shares edges with 6 La. That count leaves out K.", "No moments survive from a start with parallel spins.", "Whether the band gap is direct is left open, since the calculated cell is nearly 4 copies of a smaller one, whose bands it folds together.", "Without spin–orbit coupling, a wide gap in r²SCAN of an oxide of Bi is typically within about 10% of the measured edge of absorption."]}, "run_times": {"relaxation_and_ground_state": ["The learned potential PET-MAD, first guess at the structure, which DFT may not use (16 atoms): 12 s on 4 vCPUs (Intel Xeon).", "r²SCAN single point, 3 runs (16 atoms): from 10 s (3×3×3 k-mesh) to 22 s (3×3×3 k-mesh, spin-polarised) on 4 vCPUs (Intel Xeon), summing to 44 s.", "r²SCAN relaxation (16 atoms, 3×3×3 k-mesh, 5 steps): 20 s on 4 vCPUs (Intel Xeon).", "r²SCAN single point with band energies, 2 runs (16 atoms, 3×3×3 k-mesh): 15 s (bands at 19 k-points) and 28 s (bands at 34 k-points) on 4 vCPUs (Intel Xeon).", "r²SCAN+SOC single point with band energies, 2 runs (16 atoms, 3×3×3 k-mesh): 10 s (bands at 9 k-points) and 17 s (with a search for the band edges over many further k-points) on 16 vCPUs (Intel Xeon).", "Together these used 15 vCPU-minutes."]}}